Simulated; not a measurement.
{"formula": "TiVAu", "space_group": "P4/nmm", "property": "magnetic ground state among collinear orders", "method": {"name": "r²SCAN", "program": "dft", "known_error": "On metals of V to Ni other than oxides and halides in our tests, it told rightly whether a magnet has a net moment or is an antiferromagnet in 82 of 96, made strong magnets' net moments 14% too large on average, and gave moments to 13 of 22 that have no magnetic order. Its competing phases and elements may have used any of our builds. Put on one zero, their energies agreed within 0.13 meV per atom in nine of ten, but about one magnetic run in fifty ended in another state."}, "notes": ["The moments are spins alone, and a site's is that within a sphere whose radius is about 0.4 of its atom's shortest bond.", "The values with spin–orbit coupling rest on a further run, with no atom moved and the spins started along c. All the others leave it out.", "Plain r²SCAN's moments in the antiferromagnetic metals that we tested were about right where the measured ones are large, but 1 to 2 μB too high where those are about 2 μB or less. Plain r²SCAN also gives moments, small or large, to many metals that have no magnetic order.", "r²SCAN's large moments on V made several metals' volumes over 5% too large in our tests."], "caution": "Some of these results are doubtful; see the notes after them.", "values": {"magnetic_order": "antiferromagnetic", "kind_of_order_is_decided_in_this_method": true, "net_moment_μB_per_formula_unit": 0.0, "site_moments_μB": {"Ti": [0.14, -0.14], "V": [1.69, -1.69]}, "with_spin_orbit": {"sizes_of_spin_moments_μB": {"V": 1.69}}, "without_it_on_the_same_k_points": {"sizes_of_spin_moments_μB": {"V": 1.69}}, "list_of_orders": [{"order": "the ground state's order (spins opposed in all of the V–V pairs at 2.66 Å and all at 7.93 Å)", "energy_meV_per_magnetic_atom": -57}, {"order": "spins opposed in half of the V–V pairs at 2.66 Å and half at 7.93 Å (1.0 μB on V)", "energy_meV_per_magnetic_atom": -21}, {"order": "spins opposed in none of the V–V pairs at 2.66 Å and all at 7.93 Å (0.6 μB on V)", "energy_meV_per_magnetic_atom": -1.1}, {"order": "parallel spins (0.7 μB on V)", "energy_meV_per_magnetic_atom": 0}]}, "structure": {"origin_choice": 2, "cell": {"a": 3.314, "c": 8.826}, "sites": [["Ti", "2c", 0.25, 0.25, 0.2453], ["V", "2c", 0.25, 0.25, 0.9293], ["Au", "2c", 0.25, 0.25, 0.5967]], "relaxed_in": "r²SCAN", "starting_structure": "a calculated one from the Alexandria database"}, "ground_state": {"method": "r²SCAN", "program": "dft", "energy_above_hull_meV_per_atom": 34}, "notes_on_the_results": {"notes": ["By their coarse meshes of k-points, the list's energies can be several meV off.", "Spins are opposed in all of the V–V pairs at 2.66 Å and in none at 3.31 Å. The spins form alternating (100) layers, 1.7 Å apart.", "This is the lowest state found from 27 collinear starts. The list's distances and energies, per V, are from rougher runs with fewer k-points, on one structure close to the final one. With the two compared states relaxed and with the full k-points, this state lies 33 meV per V below parallel spins."]}}